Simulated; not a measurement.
{"formula": "La2YPt3Ge4", "space_group": "P-4m2", "property": "plasma frequency and Fermi velocity", "method": {"name": "r²SCAN", "program": "The DFT code and BoltzTraP2 26.3.1", "known_error": "In our tests on 28 metals, its plasma frequencies missed the measured ones by 13% in the median and were mostly too high, most of all in the magnets Fe and FeSn, at 1.7 and 2.6 times the measured."}, "notes": ["BoltzTraP2 interpolated the bands from 252 irreducible k-points. The sums over the Fermi surface are at 300 K, without spin–orbit coupling. The plasma frequency is Drude's, unscreened. All electrons are taken to have one mean free path λ, which isn't calculated. Correlations that make electrons heavier are left out."], "values": {"plasma_frequency_eV": 3.38, "rms_fermi_velocity_1e5_m_per_s": 5.03, "resistivity_times_mean_free_path_1e-16_ohm_m2": 23.6, "lowest_plasma_frequency_eV": 1.52, "highest_plasma_frequency_eV": 3.99, "resistivity_times_mean_free_path_along_best_axis_1e-16_ohm_m2": 17.3, "resistivity_times_mean_free_path_along_worst_axis_1e-16_ohm_m2": 83.1}, "structure": {"cell": {"a": 4.358, "c": 11.142}, "sites": [["La", "2g", 0, 0.5, 0.2706], ["Y", "1a", 0, 0, 0], ["Pt", "1b", 0.5, 0.5, 0], ["Pt", "2g", 0, 0.5, 0.6119], ["Ge", "1c", 0.5, 0.5, 0.5], ["Ge", "1d", 0, 0, 0.5], ["Ge", "2g", 0, 0.5, 0.8367]], "relaxed_in": "r²SCAN", "starting_structure": "a calculated one from the Alexandria database"}, "ground_state": {"method": "r²SCAN", "program": "dft", "energy_above_hull_meV_per_atom": 110, "magnetic_order": "none"}, "notes_on_the_results": {"notes": ["The plasma frequency is 3.99 eV in the ab plane and 1.52 along c, with a root mean square of 3.38. On their own k-mesh, these sums have 0.37 states per eV and atom at the Fermi level.", "The resistivity times λ is 17.3 × 10⁻¹⁶ Ω m² in the ab plane and 83.1 along c, with a harmonic mean of 23.6."]}, "run_times": {"this_property": ["r²SCAN single point with band energies (10 atoms, 200 k-points, bands at 50 k-points): 43 s on 4 vCPUs (Intel Xeon).", "r²SCAN single point with band energies, 4 runs (10 atoms, 200 k-points): from 19 s to 53 s (both of those: bands at 320 k-points) on 16 vCPUs, summing to 2.0 min.", "BoltzTraP2, band interpolation and Boltzmann transport, 3 runs (10 atoms, 7 bands): from 3 s (252 irreducible k-points) to 4 s (105 irreducible k-points) on 4 vCPUs (AMD EPYC), summing to 11 s.", "Together these used 35 vCPU-minutes."]}}